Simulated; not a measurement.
{"formula": "TlLuTe2", "space_group": "R-3m", "property": "point defect", "of": {"defect": "Lu vacancy"}, "method": {"name": "r²SCAN+rVV10 supercell at one k-point, searched from several starting structures in PBEsol, corrected for its size, and set against HSE06's band edges", "program": "VASP 6.6.1, with our DFT code for the band edges and the permittivity, and pydefect 0.10.1 for the correction"}, "notes": ["Charges from +1 to −3 were calculated, in a supercell of 48 atoms whose images lie 12.1 Å apart. There, at one mean-value k-point, away from Γ, VASP relaxed twelve defect structures with PBEsol, and then, with r²SCAN+rVV10, the best at each charge that the defect held. A relaxation stops, often at its first step in the second functional, once it is predicted to gain under 4 meV more in the first or 8 meV in the second, and that gain is counted. One that runs out of steps may have up to 50 meV left. The size correction (after Kumagai and Oba) uses a static permittivity of 19 to 23 by axis.", "At a charge of −1 or above, the vacancy's holes can bond the anions around it in many ways. So further starting structures brought those anions together, or moved one towards the empty site. The most promising new structures, if any, were also relaxed in r²SCAN+rVV10, and count where it finds them clearly lower. A still lower one isn't ruled out.", "The remaining notes are on the crystal's structure and ground state.", "Without spin–orbit coupling, a narrow gap in r²SCAN+rVV10 of a compound of Sb, Te, Hg or Tl can be too wide as well as too narrow.", "With spin–orbit coupling a gap in r²SCAN+rVV10 is usually too narrow, so it needn't be nearer the real one than the gap without."], "caution": "Some of these results are doubtful; see the notes after them.", "values": {"host_band_gap_eV": 0.96, "stable_charges": [0, -1, -2, -3], "transition_levels": [{"charges": "0/-1", "above_valence_band_eV": 0.01, "below_conduction_band_eV": 0.95, "kind": "shallow acceptor"}, {"charges": "-1/-2", "above_valence_band_eV": 0.03, "below_conduction_band_eV": 0.93, "kind": "shallow acceptor"}, {"charges": "-2/-3", "above_valence_band_eV": 0.06, "below_conduction_band_eV": 0.9, "kind": "shallow acceptor"}], "formation_energy_with_fermi_level_at_valence_band_top_eV": {"0": -0.03, "-1": -0.02, "-2": 0.01, "-3": 0.07}, "formation_energy_with_fermi_level_in_mid_gap_eV": -1.37, "growth_for_these_energies": {"favours_the_defect": "most", "chemical_potentials_from_elements_at_0_K_eV": {"Lu": -4.06}, "in_equilibrium_with": ["elemental Te", "solid Tl₂Te₃ from the Materials Project"]}, "opposite_growth": {"chemical_potentials_from_elements_at_0_K_eV": {"Lu": -1.65}, "in_equilibrium_with": ["elemental Tl", "solid Lu₂Te₃ from the Materials Project"], "adds_to_formation_energy_eV": 2.41}}, "structure": {"cell": {"a": 4.336, "c": 24.289}, "sites": [["Tl", "3a", 0, 0, 0], ["Lu", "3b", 0, 0, 0.5], ["Te", "6c", 0, 0, 0.2369]], "relaxed_in": "r²SCAN+rVV10", "starting_structure": "a calculated one from the Materials Project"}, "ground_state": {"method": "r²SCAN+rVV10", "program": "our DFT code", "energy_above_hull_meV_per_atom": 0, "magnetic_order": "none"}, "notes_on_the_results": {"notes": ["Aligned by the mean electrostatic potential, HSE06's valence-band top lies 0.07 eV below r²SCAN+rVV10's, and its conduction-band bottom 0.16 eV above r²SCAN+rVV10's, whose gap is 0.73 eV with the supercell's settings. These values leave out spin–orbit coupling, which narrows the ground state's gap by 0.14 eV. Unless it is said below, a deep level stays put while those edges move, so its depth changes by that edge's shift.", "The level (0/−1) is shallow: no deeper state of its hole was found by a search that began in PBEsol, and a hydrogen-like model with a calculated band mass of 0.21 free-electron masses binds it by under 0.01 eV. The level (−1/−2) is shallow: no deeper state of its hole was found by a search that began in PBEsol, and a hydrogen-like model with a calculated band mass of 0.21 free-electron masses binds it by roughly 0.028 eV. The level (−2/−3) is shallow: no deeper state of its hole was found by a search that began in PBEsol, and a hydrogen-like model with a calculated band mass of 0.21 free-electron masses binds it by roughly 0.062 eV.", "At a charge of −3, its 6 nearest Te (at first 3.03 Å away) move about 0.1 Å outwards.", "With the Fermi level at the valence-band top, the formation energy is 2.69 eV at a charge of +1. By these runs that charge is never stable, and in a larger cell the defect may not keep it.", "When neutral it costs about nothing, so it mixes freely with the host."], "on_the_method": {"known_error": "This sort of defect wasn't checked systematically, but donors' levels deeper than 0.1 eV were 0.4 eV from measured ones on average, and anion vacancies' 0.6 eV; formation energies were 0.5 eV off for Schottky and Frenkel pairs, nearly all in halides, and a like calculation of neutral oxygen vacancies was 0.8 eV off."}}, "run_times": {"this_property": ["Our DFT code, r²SCAN single point, 2 runs (4 atoms): 6 s (81 k-points) and 7 s (338 k-points) on 4 vCPUs.", "Our DFT code, r²SCAN single point with band energies, 2 runs (4 atoms, 196 k-points): 7 s (bands at 14 k-points) and 10 s (bands at 99 k-points) on 4 vCPUs.", "Our DFT code, HSE06 single point with band energies (4 atoms, 108 k-points, bands at 3 k-points): 43 s on 16 vCPUs (Intel Xeon).", "Our DFT code, r²SCAN single point with band energies (4 atoms, 196 k-points, bands at 4 k-points): 11 s on 4 vCPUs (Intel Xeon).", "Our DFT code, r²SCAN DFPT Γ-point phonons, permittivity and Born charges with their ground state (4 atoms, 108 k-points, 256-point k-mesh for the density and further k-points of its own for the field's response): 3.2 min on 4 vCPUs (Intel Xeon).", "pydefect, finite-size charge corrections, 13 runs: 1 to 3 s each on 4 vCPUs (AMD EPYC), summing to 32 s.", "Its runs, timed or not, include those on the perfect crystal, and any on an element, but not those behind its hull of competing phases."]}}